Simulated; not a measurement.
{"series": "Core levels of the products of the adsorption of SiMe3Cl on monoclinic ZrO₂(-111)", "what_changes": "how the surface is ended", "about": "These values are gathered from the members' own records, and the series may have further members that aren't given here. A pair of members is compared in the methods that have both. The methods disagree on it if two put it in opposite orders, each by more than any stated margin, and it's otherwise too close to tell if one is within that margin. Signs are counted likewise. A percentage is null where the mean size is within the margin. Agreement between methods doesn't show that they're right.", "quantities": [{"quantity": "Si 2p3/2 binding energy from the clean face's vacuum level, in eV", "methods_and_checks": ["Plane-wave PAW DFT in VASP 6.6.1, as the difference of total energies with and without a core hole, corrected on a surface for the hole's periodic images. Each functional takes the same structure, which r²SCAN+rVV10 in our DFT code relaxed, mostly from a learned potential's proposal. Each element's binding energies are tied to one measured line, so the functionals' agreement on their size shows little, and it's their changes between members that test them. The runs have a frozen core, and on our test molecules r²SCAN's 2p shifts of Al, Si, P and S were on average 6 to 7% larger than all-electron PySCF's, by up to 0.6 eV, and some metals' were off by as large a share or more. A small shift whose initial- and final-state parts nearly cancel can be off by a larger one. A member with unlike atoms of an element gives the sort that its note names. Unless the quantity names an element, that atom can be of another element from one member to the next, as the one that binds comes first. Outside metals each face has its own zero, its vacuum level, so a change of binding energy between faces includes that of their potentials, and spectra wouldn't show it as it stands. Members can differ in their site and coverage, and their own records have the known errors."], "members": [{"member": "bare monoclinic ZrO₂(-111)", "note": "2p3/2 of Si in C3H9Si, bonded to 3 C, and to O of the surface; its sort is unchecked against measurements", "r²SCAN": 105.87, "HSE06": 105.92, "PBEsol": 105.82}, {"member": "hydroxylated monoclinic ZrO₂(-111), with 4.5 bridging OH per nm²", "note": "2p3/2 of Si in C3H9Si, bonded to 3 C, and to O of the surface; its sort is unchecked against measurements", "r²SCAN": 106.0, "HSE06": 106.05, "PBEsol": 105.93}], "agreement": {"margin": 0.1, "all methods": {"on_each_member's_sign": {"agree": 2, "disagree": 0}, "on_each_pair's_order": {"agree": 1, "disagree": 0}}, "HSE06 against r²SCAN": {"on_each_member's_sign": {"agree": 2, "disagree": 0}, "on_each_pair's_order": {"agree": 1, "disagree": 0}, "mean_difference": 0.05, "mean_absolute_difference_as_percent_of_the_mean_size": 0.0, "mean_absolute_difference_in_changes_between_members_as_percent_of_their_mean_size": 0.0}, "PBEsol against r²SCAN": {"on_each_member's_sign": {"agree": 2, "disagree": 0}, "on_each_pair's_order": {"agree": 1, "disagree": 0}, "mean_difference": -0.06, "mean_absolute_difference_as_percent_of_the_mean_size": 0.1, "mean_absolute_difference_in_changes_between_members_as_percent_of_their_mean_size": 15.4}}}, {"quantity": "shift from free SiMe3Cl's Si bonded to 3 C and Cl, in eV", "methods_and_checks": ["Plane-wave PAW DFT in VASP 6.6.1, as the difference of total energies with and without a core hole, corrected on a surface for the hole's periodic images. Each functional takes the same structure, which r²SCAN+rVV10 in our DFT code relaxed, mostly from a learned potential's proposal. Each element's binding energies are tied to one measured line, so the functionals' agreement on their size shows little, and it's their changes between members that test them. The runs have a frozen core, and on our test molecules r²SCAN's 2p shifts of Al, Si, P and S were on average 6 to 7% larger than all-electron PySCF's, by up to 0.6 eV, and some metals' were off by as large a share or more. A small shift whose initial- and final-state parts nearly cancel can be off by a larger one. A member with unlike atoms of an element gives the sort that its note names. Unless the quantity names an element, that atom can be of another element from one member to the next, as the one that binds comes first. Outside metals each face has its own zero, its vacuum level, so a change of binding energy between faces includes that of their potentials, and spectra wouldn't show it as it stands. Members can differ in their site and coverage, and their own records have the known errors."], "members": [{"member": "bare monoclinic ZrO₂(-111)", "note": "2p3/2 of Si in C3H9Si, bonded to 3 C, and to O of the surface; counted from free SiMe3Cl's Si bonded to 3 C and Cl; its sort is unchecked against measurements", "r²SCAN": -1.04, "HSE06": -1.02, "PBEsol": -1.07}, {"member": "hydroxylated monoclinic ZrO₂(-111), with 4.5 bridging OH per nm²", "note": "2p3/2 of Si in C3H9Si, bonded to 3 C, and to O of the surface; counted from free SiMe3Cl's Si bonded to 3 C and Cl; its sort is unchecked against measurements", "r²SCAN": -0.91, "HSE06": -0.9, "PBEsol": -0.97}], "agreement": {"margin": 0.1, "all methods": {"on_each_member's_sign": {"agree": 2, "disagree": 0}, "on_each_pair's_order": {"agree": 0, "disagree": 0, "too_close_to_tell": 1}}, "HSE06 against r²SCAN": {"on_each_member's_sign": {"agree": 2, "disagree": 0}, "on_each_pair's_order": {"agree": 1, "disagree": 0}, "mean_difference": 0.015, "mean_absolute_difference_as_percent_of_the_mean_size": 1.5, "mean_absolute_difference_in_changes_between_members_as_percent_of_their_mean_size": 7.7}, "PBEsol against r²SCAN": {"on_each_member's_sign": {"agree": 2, "disagree": 0}, "on_each_pair's_order": {"agree": 0, "disagree": 0, "too_close_to_tell": 1}, "mean_difference": -0.045, "mean_absolute_difference_as_percent_of_the_mean_size": 4.6, "mean_absolute_difference_in_changes_between_members_as_percent_of_their_mean_size": 23.1}}}, {"quantity": "Cl 2p3/2 binding energy from the clean face's vacuum level, in eV", "methods_and_checks": ["Plane-wave PAW DFT in VASP 6.6.1, as the difference of total energies with and without a core hole, corrected on a surface for the hole's periodic images. Each functional takes the same structure, which r²SCAN+rVV10 in our DFT code relaxed, mostly from a learned potential's proposal. Each element's binding energies are tied to one measured line, so the functionals' agreement on their size shows little, and it's their changes between members that test them. The runs have a frozen core, and on our test molecules r²SCAN's 2p shifts of Al, Si, P and S were on average 6 to 7% larger than all-electron PySCF's, by up to 0.6 eV, and some metals' were off by as large a share or more. A small shift whose initial- and final-state parts nearly cancel can be off by a larger one. A member with unlike atoms of an element gives the sort that its note names. Unless the quantity names an element, that atom can be of another element from one member to the next, as the one that binds comes first. Outside metals each face has its own zero, its vacuum level, so a change of binding energy between faces includes that of their potentials, and spectra wouldn't show it as it stands. Members can differ in their site and coverage, and their own records have the known errors."], "members": [{"member": "bare monoclinic ZrO₂(-111)", "note": "2p3/2 of Cl, bonded to 2 Zr of the surface; its sort is unchecked against measurements", "r²SCAN": 203.14, "HSE06": 203.15, "PBEsol": 203.22}, {"member": "hydroxylated monoclinic ZrO₂(-111), with 4.5 bridging OH per nm²", "note": "2p3/2 of Cl, bonded to Zr of the surface; its sort is unchecked against measurements", "r²SCAN": 202.64, "HSE06": 202.61, "PBEsol": 202.71}], "agreement": {"margin": 0.1, "all methods": {"on_each_member's_sign": {"agree": 2, "disagree": 0}, "on_each_pair's_order": {"agree": 1, "disagree": 0}}, "HSE06 against r²SCAN": {"on_each_member's_sign": {"agree": 2, "disagree": 0}, "on_each_pair's_order": {"agree": 1, "disagree": 0}, "mean_difference": -0.01, "mean_absolute_difference_as_percent_of_the_mean_size": 0.0, "mean_absolute_difference_in_changes_between_members_as_percent_of_their_mean_size": 8.0}, "PBEsol against r²SCAN": {"on_each_member's_sign": {"agree": 2, "disagree": 0}, "on_each_pair's_order": {"agree": 1, "disagree": 0}, "mean_difference": 0.075, "mean_absolute_difference_as_percent_of_the_mean_size": 0.0, "mean_absolute_difference_in_changes_between_members_as_percent_of_their_mean_size": 2.0}}}, {"quantity": "shift from free SiMe3Cl's Cl bonded to Si, in eV", "methods_and_checks": ["Plane-wave PAW DFT in VASP 6.6.1, as the difference of total energies with and without a core hole, corrected on a surface for the hole's periodic images. Each functional takes the same structure, which r²SCAN+rVV10 in our DFT code relaxed, mostly from a learned potential's proposal. Each element's binding energies are tied to one measured line, so the functionals' agreement on their size shows little, and it's their changes between members that test them. The runs have a frozen core, and on our test molecules r²SCAN's 2p shifts of Al, Si, P and S were on average 6 to 7% larger than all-electron PySCF's, by up to 0.6 eV, and some metals' were off by as large a share or more. A small shift whose initial- and final-state parts nearly cancel can be off by a larger one. A member with unlike atoms of an element gives the sort that its note names. Unless the quantity names an element, that atom can be of another element from one member to the next, as the one that binds comes first. Outside metals each face has its own zero, its vacuum level, so a change of binding energy between faces includes that of their potentials, and spectra wouldn't show it as it stands. Members can differ in their site and coverage, and their own records have the known errors."], "members": [{"member": "bare monoclinic ZrO₂(-111)", "note": "2p3/2 of Cl, bonded to 2 Zr of the surface; counted from free SiMe3Cl's Cl bonded to Si; its sort is unchecked against measurements", "r²SCAN": -2.18, "HSE06": -2.15, "PBEsol": -2.11}, {"member": "hydroxylated monoclinic ZrO₂(-111), with 4.5 bridging OH per nm²", "note": "2p3/2 of Cl, bonded to Zr of the surface; counted from free SiMe3Cl's Cl bonded to Si; its sort is unchecked against measurements", "r²SCAN": -2.68, "HSE06": -2.69, "PBEsol": -2.61}], "agreement": {"margin": 0.1, "all methods": {"on_each_member's_sign": {"agree": 2, "disagree": 0}, "on_each_pair's_order": {"agree": 1, "disagree": 0}}, "HSE06 against r²SCAN": {"on_each_member's_sign": {"agree": 2, "disagree": 0}, "on_each_pair's_order": {"agree": 1, "disagree": 0}, "mean_difference": 0.01, "mean_absolute_difference_as_percent_of_the_mean_size": 0.8, "mean_absolute_difference_in_changes_between_members_as_percent_of_their_mean_size": 8.0}, "PBEsol against r²SCAN": {"on_each_member's_sign": {"agree": 2, "disagree": 0}, "on_each_pair's_order": {"agree": 1, "disagree": 0}, "mean_difference": 0.07, "mean_absolute_difference_as_percent_of_the_mean_size": 2.9, "mean_absolute_difference_in_changes_between_members_as_percent_of_their_mean_size": 0.0}}}, {"quantity": "C 1s binding energy from the clean face's vacuum level, in eV", "methods_and_checks": ["Plane-wave PAW DFT in VASP 6.6.1, as the difference of total energies with and without a core hole, corrected on a surface for the hole's periodic images. Each functional takes the same structure, which r²SCAN+rVV10 in our DFT code relaxed, mostly from a learned potential's proposal. Each element's binding energies are tied to one measured line, so the functionals' agreement on their size shows little, and it's their changes between members that test them. The runs have a frozen core, and on our test molecules r²SCAN's 2p shifts of Al, Si, P and S were on average 6 to 7% larger than all-electron PySCF's, by up to 0.6 eV, and some metals' were off by as large a share or more. A small shift whose initial- and final-state parts nearly cancel can be off by a larger one. A member with unlike atoms of an element gives the sort that its note names. Unless the quantity names an element, that atom can be of another element from one member to the next, as the one that binds comes first. Outside metals each face has its own zero, its vacuum level, so a change of binding energy between faces includes that of their potentials, and spectra wouldn't show it as it stands. Members can differ in their site and coverage, and their own records have the known errors."], "members": [{"member": "bare monoclinic ZrO₂(-111)", "note": "1s of C in C3H9Si, bonded to 3 H and Si; its sort is unchecked against measurements", "r²SCAN": 289.38, "HSE06": 289.43, "PBEsol": 289.39}, {"member": "hydroxylated monoclinic ZrO₂(-111), with 4.5 bridging OH per nm²", "note": "1s of C in C3H9Si, bonded to 3 H and Si; its sort is unchecked against measurements", "r²SCAN": 289.11, "HSE06": 289.16, "PBEsol": 289.11}], "agreement": {"margin": 0.1, "all methods": {"on_each_member's_sign": {"agree": 2, "disagree": 0}, "on_each_pair's_order": {"agree": 1, "disagree": 0}}, "HSE06 against r²SCAN": {"on_each_member's_sign": {"agree": 2, "disagree": 0}, "on_each_pair's_order": {"agree": 1, "disagree": 0}, "mean_difference": 0.05, "mean_absolute_difference_as_percent_of_the_mean_size": 0.0, "mean_absolute_difference_in_changes_between_members_as_percent_of_their_mean_size": 0.0}, "PBEsol against r²SCAN": {"on_each_member's_sign": {"agree": 2, "disagree": 0}, "on_each_pair's_order": {"agree": 1, "disagree": 0}, "mean_difference": 0.005, "mean_absolute_difference_as_percent_of_the_mean_size": 0.0, "mean_absolute_difference_in_changes_between_members_as_percent_of_their_mean_size": 3.7}}}, {"quantity": "shift from free SiMe3Cl's C bonded to 3 H and Si, in eV", "methods_and_checks": ["Plane-wave PAW DFT in VASP 6.6.1, as the difference of total energies with and without a core hole, corrected on a surface for the hole's periodic images. Each functional takes the same structure, which r²SCAN+rVV10 in our DFT code relaxed, mostly from a learned potential's proposal. Each element's binding energies are tied to one measured line, so the functionals' agreement on their size shows little, and it's their changes between members that test them. The runs have a frozen core, and on our test molecules r²SCAN's 2p shifts of Al, Si, P and S were on average 6 to 7% larger than all-electron PySCF's, by up to 0.6 eV, and some metals' were off by as large a share or more. A small shift whose initial- and final-state parts nearly cancel can be off by a larger one. A member with unlike atoms of an element gives the sort that its note names. Unless the quantity names an element, that atom can be of another element from one member to the next, as the one that binds comes first. Outside metals each face has its own zero, its vacuum level, so a change of binding energy between faces includes that of their potentials, and spectra wouldn't show it as it stands. Members can differ in their site and coverage, and their own records have the known errors."], "members": [{"member": "bare monoclinic ZrO₂(-111)", "note": "1s of C in C3H9Si, bonded to 3 H and Si; counted from free SiMe3Cl's C bonded to 3 H and Si; its sort is unchecked against measurements", "r²SCAN": -0.77, "HSE06": -0.74, "PBEsol": -0.81}, {"member": "hydroxylated monoclinic ZrO₂(-111), with 4.5 bridging OH per nm²", "note": "1s of C in C3H9Si, bonded to 3 H and Si; counted from free SiMe3Cl's C bonded to 3 H and Si; its sort is unchecked against measurements", "r²SCAN": -1.04, "HSE06": -1.01, "PBEsol": -1.09}], "agreement": {"margin": 0.1, "all methods": {"on_each_member's_sign": {"agree": 2, "disagree": 0}, "on_each_pair's_order": {"agree": 1, "disagree": 0}}, "HSE06 against r²SCAN": {"on_each_member's_sign": {"agree": 2, "disagree": 0}, "on_each_pair's_order": {"agree": 1, "disagree": 0}, "mean_difference": 0.03, "mean_absolute_difference_as_percent_of_the_mean_size": 3.3, "mean_absolute_difference_in_changes_between_members_as_percent_of_their_mean_size": 0.0}, "PBEsol against r²SCAN": {"on_each_member's_sign": {"agree": 2, "disagree": 0}, "on_each_pair's_order": {"agree": 1, "disagree": 0}, "mean_difference": -0.045, "mean_absolute_difference_as_percent_of_the_mean_size": 5.0, "mean_absolute_difference_in_changes_between_members_as_percent_of_their_mean_size": 3.7}}}, {"quantity": "shift from the substrate's own line, of a surface atom that the species has changed, in eV", "methods_and_checks": ["Plane-wave PAW DFT in VASP 6.6.1, as the difference of total energies with and without a core hole, corrected on a surface for the hole's periodic images. Each functional takes the same structure, which r²SCAN+rVV10 in our DFT code relaxed, mostly from a learned potential's proposal. Each element's binding energies are tied to one measured line, so the functionals' agreement on their size shows little, and it's their changes between members that test them. The runs have a frozen core, and on our test molecules r²SCAN's 2p shifts of Al, Si, P and S were on average 6 to 7% larger than all-electron PySCF's, by up to 0.6 eV, and some metals' were off by as large a share or more. A small shift whose initial- and final-state parts nearly cancel can be off by a larger one. A member with unlike atoms of an element gives the sort that its note names. Unless the quantity names an element, that atom can be of another element from one member to the next, as the one that binds comes first. Outside metals each face has its own zero, its vacuum level, so a change of binding energy between faces includes that of their potentials, and spectra wouldn't show it as it stands. Members can differ in their site and coverage, and their own records have the known errors."], "members": [{"member": "bare monoclinic ZrO₂(-111)", "note": "3d5/2 of surface Zr bonded to 6 O, and to Cl of the species; its sort is unchecked against measurements", "r²SCAN": -0.04, "HSE06": -0.05, "PBEsol": -0.05}, {"member": "hydroxylated monoclinic ZrO₂(-111), with 4.5 bridging OH per nm²", "note": "3d5/2 of surface Zr bonded to 6 O, and to Cl of the species; its sort is unchecked against measurements", "r²SCAN": -0.27, "HSE06": -0.29, "PBEsol": -0.25}], "agreement": {"margin": 0.1, "all methods": {"on_each_member's_sign": {"agree": 1, "disagree": 0, "too_close_to_tell": 1}, "on_each_pair's_order": {"agree": 1, "disagree": 0}}, "HSE06 against r²SCAN": {"on_each_member's_sign": {"agree": 1, "disagree": 0, "too_close_to_tell": 1}, "on_each_pair's_order": {"agree": 1, "disagree": 0}, "mean_difference": -0.015, "mean_absolute_difference_as_percent_of_the_mean_size": 9.7, "mean_absolute_difference_in_changes_between_members_as_percent_of_their_mean_size": 4.3}, "PBEsol against r²SCAN": {"on_each_member's_sign": {"agree": 1, "disagree": 0, "too_close_to_tell": 1}, "on_each_pair's_order": {"agree": 1, "disagree": 0}, "mean_difference": 0.005, "mean_absolute_difference_as_percent_of_the_mean_size": 9.7, "mean_absolute_difference_in_changes_between_members_as_percent_of_their_mean_size": 13.0}}}]}